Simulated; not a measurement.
{"formula": "CdGeP2", "space_group": "I-42d", "property": "relaxed structure and ground state", "method": {"name": "r²SCAN", "program": "dft", "in_general": "The crystal is relaxed with density functional theory in a plane-wave PAW code, using r²SCAN, a meta-GGA functional, with spin. DFT starts from a learned potential's guess (PET-MAD or PET-OMat) where that lies near the starting structure, and from the starting structure too where the guess goes far. A few collinear magnetic orders are tried wherever a moment survives, and the relaxation keeps the starting symmetry unless such an order lowers it. All this is at 0 K, for perfectly ordered crystals, without zero-point energy, spin–orbit coupling, a Hubbard U or long-range dispersion forces."}, "structure": {"cell": {"a": 5.76, "c": 10.828}, "sites": [["Cd", "4a", 0, 0, 0], ["Ge", "4b", 0, 0, 0.5], ["P", "8d", 0.2834, 0.25, 0.125]], "relaxed_in": "r²SCAN", "starting_structure": "a measured one from the Crystallography Open Database", "before_relaxation": {"space_group": "I-42d", "cell": {"a": 5.738, "c": 10.765}, "sites": [["Cd", "4a", 0, 0, 0], ["Ge", "4b", 0, 0, 0.5], ["P", "8d", 0.2839, 0.25, 0.125]]}}, "values": {"volume_Å3_per_atom": 22.45, "density_g_per_cm3": 4.57, "formation_energy_eV_per_atom": -0.171, "cohesive_energy_eV_per_atom": 3.1, "band_gap_eV": 1.25, "least_direct_gap_eV": 1.25, "magnetic_order": "none"}, "measured": ["Measured at an unlisted temperature: a = 5.738 Å and c = 10.765 Å (Zeitschrift für Kristallographie 155, 319, 1981; COD 8103559). The relaxed volume is 1.4% larger. In the measured cell, the relaxed fractional coordinates put every atom within 0.01 Å of its measured place."], "notes_on_the_results": {"notes": ["Relaxed CdGeP₂: space group I-42d, 8 atoms in the primitive cell, 22.45 Å³ per atom, 4.57 g/cm³", "Neighbours: Cd has 4 P at 2.56 Å [CdP₄ tetrahedron, angles 106 to 116°]. Ge has 4 P at 2.34 Å [GeP₄ tetrahedron]. P has 2 Ge at 2.34 Å and 2 Cd at 2.56 Å. The shortest Cd–Cd distance is 3.95 Å, Cd–Ge 3.95 Å and Ge–Ge 3.95 Å.", "Formation energy: −0.171 eV per atom, from hcp Cd (space group P6_3/mmc), Ge (space group Fd-3m) and black P (space group Cmce; measured enthalpies usually start from red P or else from white P, which lies higher).", "Magnetism: no moments survive from a start with parallel spins.", "Band gap (r²SCAN): 1.25 eV, direct, at Γ."]}, "run_times": {"this_calculation": ["r²SCAN single point, 2 runs (8 atoms): 7 s (200 k-points) and 33 s (75 k-points, spin-polarised) on 4 vCPUs (Intel Xeon).", "r²SCAN relaxation (8 atoms, 75 k-points, 4 steps): 29 s on 4 vCPUs (Intel Xeon 6975P-C).", "r²SCAN single point with band energies, 2 runs (8 atoms, 75 k-points): 4 s (bands at 3 k-points) and 9 s (bands at 38 k-points) on 4 vCPUs (AMD EPYC).", "Together these used 5.5 vCPU-minutes."]}}